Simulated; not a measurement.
{"formula": "TaPtTe5", "space_group": "Cmcm", "property": "band gap", "method": {"name": "HSE06, without phonons or spin–orbit coupling, but for the values that name the coupling", "program": "dft", "known_error": "In our tests HSE06 closed several narrow gaps, of up to 0.3 eV, and an optical one of 0.75 eV. A zero can also be false where the real crystal has a lower symmetry."}, "notes": ["The calculation keeps the crystal's symmetry, so it could miss a gap that needs orbitals or charges to order, or atoms to pair."], "structure": {"cell": {"a": 3.746, "b": 13.607, "c": 15.502}, "sites": [["Pt", "4a", 0, 0, 0], ["Ta", "4c", 0, 0.4898, 0.25], ["Te", "4c", 0, 0.8334, 0.25], ["Te", "8f", 0, 0.0999, 0.1483], ["Te", "8f", 0, 0.3918, 0.0806]], "relaxed_in": "r²SCAN+rVV10", "starting_structure": "a calculated one from the Materials Project"}, "values": {"band_gap_eV": 0.0, "band_gap_with_spin_orbit_eV": 0.0}, "ground_state": {"method": "r²SCAN+rVV10", "program": "dft", "energy_above_hull_meV_per_atom": 0, "band_gap_eV": 0.0, "band_gap_with_spin_orbit_eV": 0.0, "magnetic_order": "none"}, "notes_on_the_results": {"notes": ["When HSE06 is made self-consistent with spin–orbit coupling, there is still no gap."]}, "run_times": {"this_property": ["HSE06 single point with band energies (14 atoms, 40 k-points, bands at 7 k-points): 2.0 min on 32 vCPUs (AMD EPYC).", "HSE06 single point (14 atoms, 40 k-points): 1.7 min on 32 vCPUs (Intel Xeon).", "r²SCAN+SOC single point with band energies (14 atoms, 80 k-points, with a search for the band edges over many further k-points): 36 s on 16 vCPUs (AMD EPYC).", "HSE06+SOC single point with band energies (14 atoms, 40 k-points, bands at 3 k-points): 2.8 h on 16 vCPUs (AMD EPYC).", "r²SCAN single point (14 atoms, 24 k-points): 10 s on 4 vCPUs (AMD EPYC).", "r²SCAN single point (14 atoms, 324 k-points): 14 s on 16 vCPUs (AMD EPYC).", "r²SCAN single point with band energies (14 atoms, 225 k-points, bands at 130 k-points): 23 s on 16 vCPUs (AMD EPYC).", "Together these used 47 vCPU-hours."]}}